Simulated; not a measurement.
{"formula": "LaY4Se5", "space_group": "C2/m", "property": "plasma frequency and Fermi velocity", "method": {"name": "r²SCAN", "program": "The DFT code and BoltzTraP2 26.3.1", "known_error": "In our tests on 28 metals, its plasma frequencies missed the measured ones by 13% in the median and were mostly too high, most of all in the magnets Fe and FeSn, at 1.7 and 2.6 times the measured."}, "notes": ["BoltzTraP2 interpolated the bands from 1667 irreducible k-points. The sums over the Fermi surface are at 300 K, without spin–orbit coupling. The plasma frequency is Drude's, unscreened. All electrons are taken to have one mean free path λ, which isn't calculated. Correlations that make electrons heavier are left out."], "structure": {"cell": {"a": 13.708, "b": 4.1, "c": 10.16, "beta": 119.79}, "sites": [["La", "2a", 0, 0, 0], ["Y", "4i", 0.2064, 0, 0.7995], ["Y", "4i", 0.4028, 0, 0.6063], ["Se", "2c", 0, 0, 0.5], ["Se", "4i", 0.2057, 0, 0.3128], ["Se", "4i", 0.3923, 0, 0.1072]], "relaxed_in": "r²SCAN", "starting_structure": "a calculated one from the Alexandria database"}, "values": {"plasma_frequency_eV": 4.85, "rms_fermi_velocity_1e5_m_per_s": 6.59, "resistivity_times_mean_free_path_1e-16_ohm_m2": 14.9, "lowest_plasma_frequency_eV": 4.56, "highest_plasma_frequency_eV": 5.11, "resistivity_times_mean_free_path_along_best_axis_1e-16_ohm_m2": 13.7, "resistivity_times_mean_free_path_along_worst_axis_1e-16_ohm_m2": 16.3}, "ground_state": {"method": "r²SCAN", "program": "dft", "energy_above_hull_meV_per_atom": 6, "magnetic_order": "none"}, "notes_on_the_results": {"notes": ["The plasma frequency is 5.11 eV at 11° from [101], 4.85 along b and 4.56 at 9° from [10−1], with a root mean square of 4.85. On their own k-mesh, these sums have 0.51 states per eV and atom at the Fermi level.", "The resistivity times λ is 13.7 × 10⁻¹⁶ Ω m² at 7° from [101], 14.8 along b and 16.3 at 12° from [10−1], with a harmonic mean of 14.9."]}, "run_times": {"this_property": ["r²SCAN single point with band energies, 7 runs (10 atoms, 200 k-points): from 14 s (bands at 88 k-points) to 61 s (bands at 1,667 k-points) on 16 vCPUs (AMD EPYC), summing to 3.4 min.", "BoltzTraP2, band interpolation and Boltzmann transport, 4 runs (10 atoms, 6 bands): from 4 s (88 irreducible k-points) to 20 s (1,667 irreducible k-points) on 4 vCPUs (AMD EPYC), summing to 39 s.", "Together these used 57 vCPU-minutes."]}}